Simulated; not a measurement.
{"material": "amorphous La₂O₃", "defect": "H in place of O", "method": "These results are calculated by density functional theory, in the hybrid HSE06 unless a key names another functional. The film is modelled by 6 periodic cells, with no surface, which were chosen from 9 for a low energy and a wide gap. First the learned potential PET-MAD-S 1.6 quenched them from the melt at about 400 K/ps, with springs to keep hot anions from pairing. r²SCAN then aged each by keeping whichever of over 100 local disturbances lowered it, and r²SCAN+rVV10 relaxed it to zero stress. Plain r²SCAN then relaxed its atoms once more. Each site is a random O atom of a cell. The film only relaxes about the defect, and isn't melted or annealed with it, so an impurity that was there during growth may be bonded otherwise. Our plane-wave PAW DFT code relaxed each charge at fixed volume and spin, first in r²SCAN (500 eV) from distorted starts and from the neighbouring charges' structures, and then in HSE06 (450 eV) from the best of those, at Γ. Spin–orbit coupling and zero-point motion are left out. Charged cells have Kumagai and Oba's correction, and vertical levels that of Gake et al., both in our own code, with the film's dielectric constants from perturbation theory in r²SCAN, at Γ in one to three of its cells.", "known_error": "In our tests, mostly on vacancies, H and main-group guests in oxides and nitrides, a site's thermodynamic level in HSE06 moved by 0.05 eV in VASP at the same structures (root mean square), by 0.2 in a cell four times as large, and by 0.2 with 60% more starts, which moved a mean of six sites by 0.1. Most hardly moved, and a few by 1 eV or more. Those starts moved HSE06's vertical levels by 0.4 eV, and formation energies in both HSE06 and r²SCAN by 0.2, apart from two sites in Si₃N₄. Where we compared them, HSE06's gaps of such cells lay from about 1.5 eV under measured ones (SiO₂ and AlN) to about 1 over (Nb₂O₅), so whether a level near an edge is in a real film's gap isn't settled.", "check_against_measurements": "In HSE06, eleven vertical levels in amorphous oxides were 0.9 eV from measured absorption, photoemission and detrapping energies (root mean square), which misses our bar of 0.6, though an absorption also has the attraction that these leave out. The error in a change was 1.2 eV, against 2.1 for predicting none. HSE06's thermodynamic levels in two silicate glasses failed against redox potentials in melts: under 80% of pairs were in order, and changes were worse than predicting none. A melt compensates each charge and these cells don't, and the errors follow the defect's charge, by about 1 eV for each unit.", "definitions": "A level is the Fermi level at which two relaxed charges are equal in energy, whatever barrier lies between them. A vertical level keeps the atoms of its first charge, and has no attraction between electron and hole. Each method's edges are its own highest filled and lowest empty levels of the same cell with nothing added. They can be tail states, and they and the film's own traps can lie on the miscoordinated atoms that a fast quench leaves. U is the level at which a charge gains an electron less that at which it loses one. It is given only at sites where every carrier is on or beside the defect, so its mean needn't be the difference of the mean levels. A carrier counts as spread if under about half of it lies in a sphere of 15 atoms' volume. So small a cell can't hold a shallow, hydrogen-like state. A state with no unpaired electron is spin-restricted. Each method has its own state of each charge, which is the lowest that it found, except that one with a spread carrier has to be 0.7 eV lower to count, and one with a carrier trapped elsewhere 0.5 eV. Charges that weren't tried can be lower, as the film itself can trap further carriers. A bond is any contact within 0.45 Å of the covalent radii's sum that no third atom bridges at over 80°. Formation energies have the Fermi level at the method's own valence edge, and exchange atoms with H₂ molecules and O₂ molecules. They leave out what the glass itself gained, where undoing the defect shows a gain. An atom's spin or share is that in its Voronoi cell.", "charges_tried": ["+1", "0", "−1"], "site": "4 of 6", "place_angstrom": [2.26, 9.37, 10.19], "bonds_of_the_O_that_was_there_in_r2scan": "La at 2.31, La at 2.35, La at 2.42, La at 2.45 Å", "the_host_cells_atoms_by_number_of_bonds_in_r2scan": {"La": {"5": 1, "6": 29, "7": 12}, "O": {"3": 2, "4": 48, "5": 13}}, "structure_before_relaxing_made_from_the_r2scan_host": {"lattice_angstrom": [[11.757, 0.444, 0.135], [0.454, 12.668, -0.64], [0.139, -0.635, 12.331]], "positions_angstrom": {"La1": [8.71, 5.43, 1.19], "La2": [9.55, 11.95, 7.87], "La3": [7.86, 2.36, 2.75], "La4": [1.95, 3.36, 6.98], "La5": [11.93, 8.4, 2.04], "La6": [4.25, 1.99, 0.21], "La7": [7.84, 1.66, 11.31], "La8": [10.74, 0.7, 5.07], "La9": [5.92, 7.7, 11.26], "La10": [7.96, 8.59, 8.49], "La11": [1.58, 0.22, 9.69], "La12": [5.89, 8.88, 5.01], "La13": [4.77, 3.44, 4.09], "La14": [8.48, 4.96, 9.33], "La15": [11.64, 6.86, 7.69], "La16": [9.58, 9.23, 5.08], "La17": [0.75, 4.05, 10.49], "La18": [1.77, 1.39, 3.23], "La19": [6.97, 2.6, 7.31], "La20": [8.02, 5.66, 5.15], "La21": [7.64, 12.29, 4.85], "La22": [10.27, 7.35, 11.23], "La23": [2.16, 4.77, 1.53], "La24": [5.25, -0.96, 9.1], "La25": [11.74, 10.65, 10.45], "La26": [5.3, 6.48, 2.18], "La27": [1.14, 10.42, 6.13], "La28": [3.4, 10.69, 11.77], "La29": [4.45, 4.34, 10.56], "La30": [5.99, 12.09, 1.92], "La31": [3.02, 10.23, 2.89], "La32": [3.41, 8.79, 8.27], "La33": [8.03, 10.83, 11.3], "La34": [2.44, 7.03, 4.78], "La35": [10.4, 11.67, 1.53], "La36": [8.1, 8.89, 1.88], "La37": [10.56, 2.59, 7.92], "La38": [-0.41, 4.47, 4.18], "La39": [3.42, 0.09, 6.18], "La40": [2.16, 7.85, -0.99], "La41": [11.33, 1.46, 12.9], "La42": [5.42, 6.02, 7.64], "O43": [1.22, 5.28, 5.9], "O44": [12.27, 3.6, 2.28], "O45": [11.42, 0.79, 2.72], "O46": [8.13, 8.54, 11.21], "O47": [9.83, 7.42, 1.35], "O48": [8.14, 11.16, 1.25], "O49": [3.04, 2.19, 5.17], "O50": [7.15, 7.37, 3.6], "O51": [9.23, 4.46, 3.45], "O52": [9.61, 6.99, 8.87], "O53": [2.68, 3.68, -0.59], "O54": [0.21, 11.49, 8.22], "O55": [11.57, 2.82, 5.55], "O56": [4.14, 5.89, 12.44], "O57": [7.67, 10.12, 3.98], "O58": [8.8, 4.18, 7.06], "O59": [11.78, 2.26, 10.63], "O60": [3.45, 11.12, 7.32], "O61": [9.78, 4.99, 11.3], "O62": [6.14, 4.03, 8.84], "O63": [3.19, -0.22, 2.12], "O64": [0.87, 6.11, 3.08], "O65": [4.05, 6.95, 9.64], "O66": [11.14, 9.86, 0.01], "O67": [1.39, 9.01, 4.0], "O68": [4.2, 7.62, 6.37], "O69": [7.09, 7.39, 6.56], "O70": [13.69, 14.31, 7.12], "O71": [5.5, 10.52, 0.1], "O72": [5.76, 9.51, 9.17], "O73": [6.49, 4.34, 2.66], "O74": [6.12, 1.35, 4.09], "O75": [7.22, -0.28, 10.12], "O76": [0.99, 5.61, 12.44], "O77": [6.4, 1.03, 0.96], "O78": [5.87, 2.76, 11.55], "O79": [8.88, 1.02, 6.71], "O80": [3.78, -0.25, 10.81], "O81": [12.29, 7.08, 9.96], "O82": [5.61, 0.5, 7.2], "O83": [6.84, 6.63, 9.42], "O84": [1.34, 8.31, 6.98], "O85": [6.98, 7.05, 0.62], "O86": [3.42, 2.74, 2.22], "O87": [8.81, 0.43, 3.86], "O88": [9.71, -0.54, 12.38], "O89": [10.12, 6.95, 5.48], "O90": [10.69, 11.2, 5.74], "O91": [6.01, 4.39, 5.95], "O92": [0.95, -0.69, 11.87], "O93": [3.63, 5.39, 3.43], "O94": [8.66, 2.35, 9.26], "O95": [4.29, 8.31, 3.43], "O96": [7.96, 10.53, 6.83], "O97": [9.0, 3.03, 0.78], "O98": [5.02, 11.23, 4.12], "O99": [2.27, 9.46, 0.83], "O100": [10.22, 9.7, 2.94], "O101": [9.67, 10.15, 9.38], "O102": [11.62, 4.51, 8.41], "O103": [2.73, 4.11, 9.02], "O104": [1.92, 11.98, 4.32], "H105": [2.26, 9.37, 10.19]}}, "gap_in_hse06_ev": 4.81, "gap_in_r2scan_ev": 3.78, "levels": [{"charges": "+1/0", "above_valence_edge_in_hse06_ev": 4.27, "below_conduction_edge_in_hse06_ev": 0.55, "above_valence_edge_in_r2scan_ev": 3.49, "notes_on_hse06": ["Here the spin changes on the atoms beside the H, and hardly on the H itself."]}, {"charges": "0/−1", "above_valence_edge_in_hse06_ev": 4.02, "below_conduction_edge_in_hse06_ev": 0.8, "above_valence_edge_in_r2scan_ev": 3.24, "notes_on_hse06": ["Here a carrier lies mainly on the film's atoms beyond the defect's first neighbours at charge −1, in a trap that the film has anyway or that the defect made."]}, {"charges": "+1/−1", "above_valence_edge_in_hse06_ev": 4.14, "below_conduction_edge_in_hse06_ev": 0.67, "above_valence_edge_in_r2scan_ev": 3.36, "notes_on_hse06": ["Here a carrier lies mainly on the film's atoms beyond the defect's first neighbours at charge −1, in a trap that the film has anyway or that the defect made."]}], "vertical_levels": [{"from_charge": "0", "to_charge": "+1", "above_valence_edge_in_hse06_ev": 3.26, "below_conduction_edge_in_hse06_ev": 1.55}], "states_in_hse06": [{"charge": "+1", "unpaired_electrons": 0, "lowest_of_the_charges_tried_at_fermi_levels": "below 4.14 eV", "formation_energy_in_hse06_ev": 1.14, "formation_energy_in_r2scan_ev": 2.07, "correction_included_in_hse06_ev": 0.03, "bonds_of_the_added_H": "La at 2.30, La at 2.32, La at 2.47, La at 2.52 Å", "unpaired_electrons_tried_in_either_method": [0], "starts": {"HSE06": 1, "r²SCAN": 9}, "largest_force_ev_per_angstrom": 0.028, "relaxed_positions_of_atoms_that_moved_over_0.15_angstrom": {"La11": [1.6, 0.05, 9.66], "La17": [0.79, 3.85, 10.5], "La25": [11.76, 10.48, 10.46], "La27": [1.1, 10.4, 5.95], "La32": [2.96, 8.65, 8.14], "La37": [10.37, 2.78, 7.79], "La41": [11.33, 1.29, 12.88], "O46": [8.3, 8.46, 11.49], "O54": [0.31, 11.26, 8.18], "O59": [11.87, 2.12, 10.71], "O60": [3.49, 10.95, 7.35], "O65": [4.04, 7.21, 9.61], "O70": [14.01, 14.29, 7.2], "O71": [5.49, 10.42, 0.3], "O72": [6.34, 9.73, 9.61], "O76": [0.95, 5.63, 12.2], "O81": [12.43, 7.99, 9.77], "O84": [1.21, 8.21, 6.68], "O89": [10.05, 7.04, 5.61], "O92": [1.0, -0.87, 11.84], "O94": [8.57, 2.51, 9.29], "O99": [2.36, 9.52, 0.7], "H105": [2.41, 9.49, 10.23]}}, {"charge": "0", "unpaired_electrons": 1, "carriers": "on or beside the defect", "formation_energy_in_hse06_ev": 5.41, "formation_energy_in_r2scan_ev": 5.56, "bonds_of_the_added_H": "La at 2.39, La at 2.40, La at 2.44, La at 2.50 Å", "atoms_with_most_spin": [{"atom": "La28", "spin": 0.21, "from_the_added_atom_angstrom": 2.4, "bonds": "O at 2.34, O at 2.43, H at 2.44, O at 2.47, O at 2.51, O at 2.52 Å"}, {"atom": "La9", "spin": 0.18, "from_the_added_atom_angstrom": 4.2, "bonds": "O at 2.33, O at 2.37, O at 2.50, O at 2.57, O at 2.69, O at 2.71, O at 2.82 Å"}, {"atom": "La40", "spin": 0.14, "from_the_added_atom_angstrom": 2.5, "bonds": "O at 2.33, O at 2.41, O at 2.44, O at 2.44, H at 2.50, O at 2.50 Å"}, {"atom": "H105", "spin": 0.14}], "other_minima": [{"uncorrected_energy_over_this_in_hse06_ev": -0.23, "unpaired_electrons": 1, "carriers": "some trapped elsewhere in the film"}], "unpaired_electrons_tried_in_either_method": [1], "starts": {"HSE06": 2, "r²SCAN": 21}, "largest_force_ev_per_angstrom": 0.007, "relaxed_positions_of_atoms_that_moved_over_0.15_angstrom": {"La37": [10.42, 2.71, 7.79], "O59": [11.85, 2.27, 10.8], "O65": [4.01, 6.82, 9.51], "O70": [13.84, 14.25, 7.12], "O71": [5.57, 10.71, -0.03], "O72": [5.78, 9.52, 9.01], "H105": [2.1, 9.37, 10.15]}}, {"charge": "−1", "unpaired_electrons": 2, "carriers": "some trapped elsewhere in the film", "lowest_of_the_charges_tried_at_fermi_levels": "above 4.14 eV", "formation_energy_in_hse06_ev": 9.42, "formation_energy_in_r2scan_ev": 8.79, "correction_included_in_hse06_ev": 0.08, "bonds_of_the_added_H": "La at 2.32, La at 2.35, La at 2.47, La at 2.52 Å", "atoms_with_most_spin": [{"atom": "La4", "spin": 0.25, "from_the_added_atom_angstrom": 6.8, "bonds": "O at 2.33, O at 2.33, O at 2.36, O at 2.53, O at 2.59, O at 2.96 Å"}, {"atom": "La16", "spin": 0.23, "from_the_added_atom_angstrom": 7.1, "bonds": "O at 2.28, O at 2.40, O at 2.42, O at 2.45, O at 2.79, O at 3.17 Å"}, {"atom": "La42", "spin": 0.17, "from_the_added_atom_angstrom": 5.3, "bonds": "O at 2.38, O at 2.40, O at 2.40, O at 2.43, O at 2.46, O at 2.77 Å"}, {"atom": "La15", "spin": 0.15, "from_the_added_atom_angstrom": 4.8, "bonds": "O at 2.33, O at 2.41, O at 2.41, O at 2.53, O at 2.58, O at 2.69 Å"}], "other_minima": [{"uncorrected_energy_over_this_in_hse06_ev": 0.5, "unpaired_electrons": 2}, {"uncorrected_energy_over_this_in_hse06_ev": 0.8, "unpaired_electrons": 0, "carriers": "on or beside the defect"}], "unpaired_electrons_tried_in_either_method": [0, 2], "starts": {"HSE06": 4, "r²SCAN": 20}, "largest_force_ev_per_angstrom": 0.037, "relaxed_positions_of_atoms_that_moved_over_0.15_angstrom": {"La4": [1.99, 3.49, 7.08], "La11": [1.62, 0.05, 9.68], "La15": [11.56, 6.97, 7.63], "La16": [9.42, 9.19, 5.06], "La17": [0.71, 3.85, 10.56], "La25": [11.74, 10.48, 10.5], "La27": [0.94, 10.27, 5.96], "La28": [3.55, 10.69, 11.83], "La32": [3.15, 8.74, 8.13], "La37": [10.42, 2.81, 7.8], "La41": [11.32, 1.27, 12.92], "O46": [8.28, 8.47, 11.53], "O54": [0.3, 11.26, 8.17], "O57": [7.57, 10.28, 3.93], "O59": [11.85, 2.08, 10.73], "O60": [3.55, 11.02, 7.41], "O62": [6.06, 4.16, 8.84], "O65": [4.06, 7.22, 9.65], "O68": [4.25, 7.78, 6.39], "O69": [7.14, 7.51, 6.47], "O70": [14.12, 14.38, 7.29], "O71": [5.51, 10.41, 0.31], "O72": [6.31, 9.74, 9.62], "O76": [0.94, 5.64, 12.25], "O81": [12.33, 7.99, 9.87], "O84": [1.42, 8.16, 6.76], "O90": [10.56, 11.3, 5.53], "O91": [6.18, 4.41, 5.93], "O92": [1.01, -0.89, 11.85], "O94": [8.58, 2.58, 9.31], "O96": [7.85, 10.63, 6.86], "O98": [4.86, 11.19, 4.09], "O99": [2.38, 9.49, 0.7], "O101": [9.61, 10.2, 9.54], "O103": [2.57, 4.32, 9.22], "H105": [2.39, 9.48, 10.23]}}]}